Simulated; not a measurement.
{"material": "Ga(010) on B₂O₃(01−11) (trigonal boria structure)", "family": "metal films on oxides and halides", "design": {"metal": "Ga(010)", "substrate": "B2O3(01-11)"}, "interface": "Ga(010) on B₂O₃(01−11) (trigonal boria structure)", "metal_structure": "α-gallium", "model": "A clean film on a clean face, at 0 K. It is strained to a common cell with at least six of its atoms to a layer, and never to a smaller one or a multiple of that, even where the two lattices match, so it usually meets the face at many different sites. The work of adhesion is the work to part them, or twice the metal's surface energy if that is less. The contact angle follows from it by the Young–Dupré equation.", "method": "r²SCAN+rVV10 with PAW at 450 eV, in the DFT code. The learned potential PET-MAD searched for the face's reconstruction and the film's placing, and DFT relaxed the lowest that it found, with the ceramic's lower half held and the film's outer layers rigid. There is no dipole correction. Each material's crystal and surface energy, and an insulator's band edges, were calculated once beforehand, and aren't among this design's timed runs.", "check_against_measurements": {"summary": "The work of adhesion was compared with published wetting, mostly read at second hand (Harding 1970, Ogino 1973, Li 1992, Gladkikh 2015, and others). Nearly all is of liquid drops, whose works were divided by 0.78, the median ratio of the liquids' measured tensions to the calculated surface energies. On 46 pairs, changes were 0.73 J/m² off, against 0.84 for predicting none, but changes of substrate alone were no better than predicting none, and Fe, Co and Ni on silica came out about 1 J/m² too low. So the least change is supported only for a change of metal. A single contact angle, fitted to all pairs, does better, at 0.60. Pairs that reacted in the laboratory were left out, though some are allowed here, such as Ti on MgO. The angle was not scored, and the height and the barrier are unchecked. Three pairs that were found later, on Y₂O₃ and BaTiO₃, were missed by 0.4 to 0.6 J/m², and leave those figures nearly as they are. Only 16 of the listed crystals were compared, so the rest are unchecked, as are films of Sb, Bi and compounds.", "properties": {"work of adhesion": {"bar": "missed, with an error in a change of 0.73 J/m² where at most 0.45 was allowed, and 73% of signs right where 80% were needed", "least_change_taken_as_resolved": "0.8 J/m²"}}, "failed": {"a work of adhesion's change between two substrates": "an error in a change of 0.68 J/m², against a bar of 0.45 and 0.60 for predicting no change"}}, "caution": "Some of these results are doubtful; see the notes after them.", "work_of_adhesion_J_per_m2": 0.22, "work_to_part_J_per_m2": 0.22, "work_to_part_before_sides_relax_J_per_m2": 0.24, "work_to_part_by_PET_MAD_J_per_m2": 0.15, "given_back_as_sides_relax_J_per_m2": {"film": 0.01, "ceramic": 0.0}, "contact_angle_degrees": 146, "metal_surface_energy_J_per_m2": 1.32, "ceramic_surface_energy_mean_of_both_faces_J_per_m2": 0.57, "first_layer_above_highest_ceramic_atom_angstrom": 2.96, "first_layer_to_nearest_ceramic_atom": {"Ga–O": {"least_angstrom": 3.32, "mean_angstrom": 3.6, "film_atoms": 8, "film_atoms_near_the_least": 5, "near_means_within_angstrom": 0.35}, "Ga–B": {"least_angstrom": 3.51, "mean_angstrom": 4.1, "film_atoms": 8, "film_atoms_near_the_least": 1, "near_means_within_angstrom": 0.35}}, "in_the_top_angstrom_of_a_cell_of_the_bare_face": "4 O and 3 B", "area_angstrom2": 78.1, "film_principal_strains": [0.0058, -0.0307], "angle_as_laid_between_film_shortest_in_plane_bond_and_face_shortest_repeat_degrees": 34.6, "k_mesh": [6, 2, 1], "electron_barrier_with_HSE06_edges_eV": 3.45, "ceramic_HSE06_gap_on_its_mesh_eV": 8.53, "barrier_range_over_the_middle_atoms_eV": 0.31, "barrier_definition": "The bulk's HSE06 conduction edge, lined up on the electrostatic potential at the slab's middle atoms, less the slab's r²SCAN+rVV10 Fermi level. The range is the span of those atoms' line-ups. That span is between single sites of a thin, relaxed slab, and isn't the mean's error. In 173 test designs the innermost atoms alone moved the mean by at most about 0.25 eV.", "bulk_HSE06_and_r2SCAN_edges_seconds_on_16_CPUs": 144, "crystals": ["B₂O₃ is indexed in P3121, with a = 4.324 Å, c = 8.221 Å, as DFT relaxed it. It started from the Crystallography Open Database's entry 1510796, which PET-MAD relaxed first.", "Ga is indexed in Cmce, with a = 4.461 Å, b = 7.564 Å, c = 4.491 Å, as DFT relaxed it."], "structure_relaxed_by_PET_MAD": {"cell_angstrom": [[4.324, 0.0, 0.0], [0.0, 18.068, 0.0], [0.0, 0.0, 32.463]], "elements": ["O", "O", "B", "B", "O", "O", "O", "O", "B", "B", "O", "O", "B", "B", "O", "O", "B", "B", "O", "O", "B", "B", "O", "O", "O", "O", "B", "B", "O", "O", "O", "O", "B", "B", "O", "O", "O", "O", "B", "B", "O", "O", "B", "B", "O", "O", "B", "B", "O", "O", "B", "B", "O", "O", "O", "O", "B", "B", "O", "O", "O", "O", "B", "B", "O", "O", "O", "O", "B", "B", "O", "O", "B", "B", "O", "O", "B", "B", "O", "O", "B", "B", "O", "O", "O", "O", "B", "B", "O", "O", "Ga", "Ga", "Ga", "Ga", "Ga", "Ga", "Ga", "Ga", "Ga", "Ga", "Ga", "Ga", "Ga", "Ga", "Ga", "Ga", "Ga", "Ga", "Ga", "Ga", "Ga", "Ga", "Ga", "Ga", "Ga", "Ga", "Ga", "Ga", "Ga", "Ga", "Ga", "Ga", "Ga", "Ga", "Ga", "Ga", "Ga", "Ga", "Ga", "Ga", "Ga", "Ga", "Ga", "Ga", "Ga", "Ga", "Ga", "Ga"], "positions_angstrom": [[1.772, 1.654, 5.5], [3.934, 10.688, 5.5], [2.353, 0.506, 5.929], [0.191, 9.541, 5.929], [3.866, 8.329, 5.776], [1.704, 17.363, 5.776], [0.318, 3.383, 6.043], [2.48, 12.417, 6.043], [1.212, 2.461, 6.46], [3.374, 11.495, 6.46], [2.79, 4.724, 6.381], [0.628, 13.758, 6.381], [4.155, 4.572, 6.436], [1.993, 13.606, 6.436], [3.462, 0.568, 6.755], [1.3, 9.602, 6.755], [2.002, 5.764, 6.763], [4.164, 14.798, 6.763], [0.629, 5.652, 6.752], [2.791, 14.687, 6.752], [3.601, 7.736, 6.985], [1.44, 16.77, 6.985], [2.503, 6.954, 7.182], [0.341, 15.988, 7.182], [1.518, 2.213, 7.79], [3.68, 11.248, 7.79], [3.154, 0.044, 7.98], [0.992, 9.078, 7.98], [4.272, 8.184, 8.108], [2.111, 17.218, 8.108], [4.181, 3.432, 8.932], [2.019, 12.466, 8.932], [0.929, 2.578, 8.971], [3.091, 11.612, 8.971], [3.858, 0.453, 9.068], [1.696, 9.487, 9.068], [2.488, 4.891, 9.532], [0.326, 13.925, 9.532], [3.524, 4.095, 9.93], [1.362, 13.129, 9.93], [0.635, 6.233, 9.938], [2.797, 15.267, 9.938], [1.998, 6.078, 9.995], [4.16, 15.112, 9.995], [1.509, 2.162, 10.154], [3.671, 11.196, 10.154], [4.161, 7.299, 10.251], [1.999, 16.333, 10.255], [2.798, 7.145, 10.322], [0.636, 16.177, 10.326], [3.558, 0.195, 10.386], [1.395, 9.229, 10.385], [0.342, 8.458, 10.788], [2.506, 17.491, 10.79], [3.858, 3.878, 11.245], [1.698, 12.911, 11.244], [0.951, 1.721, 11.331], [3.113, 10.754, 11.331], [4.22, 0.853, 11.387], [2.058, 9.887, 11.386], [2.122, 5.196, 12.213], [4.291, 14.226, 12.226], [3.156, 4.289, 12.322], [1.0, 13.316, 12.325], [1.535, 2.091, 12.527], [3.697, 11.12, 12.528], [0.349, 6.407, 13.159], [2.524, 15.432, 13.188], [1.446, 5.623, 13.333], [3.622, 14.65, 13.351], [2.808, 7.719, 13.562], [0.658, 16.743, 13.597], [4.18, 7.605, 13.556], [2.031, 16.627, 13.594], [3.464, 3.756, 13.55], [1.31, 12.773, 13.548], [2.007, 8.791, 13.879], [4.182, 17.817, 13.909], [0.645, 8.646, 13.934], [2.821, 17.662, 13.984], [1.233, 1.853, 13.849], [3.396, 10.88, 13.85], [0.341, 0.944, 14.301], [2.496, 9.976, 14.302], [1.702, 5.011, 14.54], [3.887, 14.034, 14.558], [2.364, 3.81, 14.378], [0.214, 12.828, 14.379], [1.795, 2.66, 14.822], [3.965, 11.682, 14.826], [3.176, 23.421, 17.707], [3.152, 18.795, 17.625], [3.152, 14.423, 17.833], [3.131, 27.764, 17.608], [5.324, 24.966, 17.365], [5.313, 20.207, 18.367], [5.323, 15.946, 17.414], [5.293, 29.151, 18.383], [3.162, 21.258, 19.339], [3.163, 16.569, 19.32], [3.14, 12.155, 19.313], [3.146, 25.528, 19.297], [5.338, 22.892, 19.293], [5.324, 17.892, 19.452], [5.311, 13.786, 19.305], [5.308, 26.855, 19.495], [5.314, 23.465, 21.756], [5.314, 18.948, 21.756], [5.314, 14.431, 21.756], [5.314, 27.982, 21.756], [3.152, 24.955, 21.756], [3.152, 20.438, 21.756], [3.152, 15.921, 21.756], [3.152, 29.472, 21.756], [5.314, 21.206, 23.181], [5.314, 16.689, 23.181], [5.314, 12.172, 23.181], [5.314, 25.723, 23.181], [3.152, 22.697, 23.181], [3.152, 18.18, 23.181], [3.152, 13.662, 23.181], [3.152, 27.214, 23.181], [3.152, 23.465, 25.538], [3.152, 18.948, 25.538], [3.152, 14.431, 25.538], [3.152, 27.982, 25.538], [5.314, 24.955, 25.538], [5.314, 20.438, 25.538], [5.314, 15.921, 25.538], [5.314, 29.472, 25.538], [3.152, 21.206, 26.963], [3.152, 16.689, 26.963], [3.152, 12.172, 26.963], [3.152, 25.723, 26.963], [5.314, 22.697, 26.963], [5.314, 18.18, 26.963], [5.314, 13.662, 26.963], [5.314, 27.214, 26.963]]}, "structure_relaxed_by_DFT": {"cell_angstrom": [[4.324, 0.0, 0.0], [0.0, 18.068, 0.0], [0.0, 0.0, 32.463]], "elements": ["O", "O", "B", "B", "O", "O", "O", "O", "B", "B", "O", "O", "B", "B", "O", "O", "B", "B", "O", "O", "B", "B", "O", "O", "O", "O", "B", "B", "O", "O", "O", "O", "B", "B", "O", "O", "O", "O", "B", "B", "O", "O", "B", "B", "O", "O", "B", "B", "O", "O", "B", "B", "O", "O", "O", "O", "B", "B", "O", "O", "O", "O", "B", "B", "O", "O", "O", "O", "B", "B", "O", "O", "B", "B", "O", "O", "B", "B", "O", "O", "B", "B", "O", "O", "O", "O", "B", "B", "O", "O", "Ga", "Ga", "Ga", "Ga", "Ga", "Ga", "Ga", "Ga", "Ga", "Ga", "Ga", "Ga", "Ga", "Ga", "Ga", "Ga", "Ga", "Ga", "Ga", "Ga", "Ga", "Ga", "Ga", "Ga", "Ga", "Ga", "Ga", "Ga", "Ga", "Ga", "Ga", "Ga", "Ga", "Ga", "Ga", "Ga", "Ga", "Ga", "Ga", "Ga", "Ga", "Ga", "Ga", "Ga", "Ga", "Ga", "Ga", "Ga"], "positions_angstrom": [[1.772, 1.654, 5.5], [3.934, 10.688, 5.5], [2.353, 0.506, 5.929], [0.191, 9.541, 5.929], [3.866, 8.329, 5.776], [1.704, 17.363, 5.776], [0.318, 3.383, 6.043], [2.48, 12.417, 6.043], [1.212, 2.461, 6.46], [3.374, 11.495, 6.46], [2.79, 4.724, 6.381], [0.628, 13.758, 6.381], [4.155, 4.572, 6.436], [1.993, 13.606, 6.436], [3.462, 0.568, 6.755], [1.3, 9.602, 6.755], [2.002, 5.764, 6.763], [4.164, 14.798, 6.763], [0.629, 5.652, 6.752], [2.791, 14.687, 6.752], [3.601, 7.736, 6.985], [1.44, 16.77, 6.985], [2.503, 6.954, 7.182], [0.341, 15.988, 7.182], [1.518, 2.213, 7.79], [3.68, 11.248, 7.79], [3.154, 0.044, 7.98], [0.992, 9.078, 7.98], [4.272, 8.184, 8.108], [2.111, 17.218, 8.108], [4.181, 3.432, 8.932], [2.019, 12.466, 8.932], [0.929, 2.578, 8.971], [3.091, 11.612, 8.971], [3.858, 0.453, 9.068], [1.696, 9.487, 9.068], [2.488, 4.891, 9.532], [0.326, 13.925, 9.532], [3.524, 4.095, 9.93], [1.362, 13.129, 9.93], [0.635, 6.233, 9.938], [2.797, 15.267, 9.938], [1.998, 6.078, 9.995], [4.16, 15.112, 9.995], [1.509, 2.162, 10.154], [3.671, 11.196, 10.154], [4.161, 7.298, 10.266], [2.0, 16.332, 10.266], [2.796, 7.15, 10.313], [0.635, 16.182, 10.316], [3.554, 0.202, 10.391], [1.393, 9.235, 10.391], [0.34, 8.461, 10.786], [2.503, 17.494, 10.787], [3.856, 3.876, 11.242], [1.699, 12.911, 11.24], [0.946, 1.738, 11.34], [3.11, 10.768, 11.338], [4.214, 0.865, 11.386], [2.054, 9.897, 11.385], [2.119, 5.207, 12.18], [4.293, 14.237, 12.205], [3.151, 4.301, 12.322], [1.002, 13.331, 12.327], [1.526, 2.114, 12.525], [3.693, 11.143, 12.522], [0.334, 6.434, 13.093], [2.512, 15.447, 13.142], [1.421, 5.639, 13.292], [3.613, 14.67, 13.329], [2.784, 7.72, 13.574], [0.636, 16.751, 13.555], [4.156, 7.61, 13.552], [2.009, 16.636, 13.562], [3.45, 3.781, 13.552], [1.308, 12.794, 13.55], [1.985, 8.798, 13.888], [4.162, 17.827, 13.887], [0.62, 8.651, 13.94], [2.798, 17.675, 13.949], [1.221, 1.868, 13.856], [3.383, 10.897, 13.85], [0.325, 0.95, 14.279], [2.472, 9.994, 14.272], [1.651, 5.024, 14.493], [3.869, 14.055, 14.529], [2.344, 3.834, 14.379], [0.204, 12.85, 14.378], [1.78, 2.675, 14.82], [3.952, 11.699, 14.816], [3.233, 23.306, 17.468], [3.155, 18.776, 17.627], [3.127, 14.378, 17.749], [3.152, 27.684, 17.67], [5.372, 24.919, 17.196], [5.318, 20.164, 18.66], [5.304, 15.902, 17.221], [5.317, 29.064, 18.639], [3.164, 21.356, 19.316], [3.168, 16.498, 19.264], [3.149, 12.217, 19.279], [3.138, 25.354, 19.209], [5.364, 22.99, 19.258], [5.331, 17.765, 19.452], [5.295, 13.834, 19.276], [5.293, 26.682, 19.522], [5.316, 23.488, 21.726], [5.316, 18.971, 21.726], [5.316, 14.454, 21.726], [5.316, 28.005, 21.726], [3.154, 24.979, 21.726], [3.154, 20.462, 21.726], [3.154, 15.945, 21.726], [3.154, 29.496, 21.726], [5.316, 21.23, 23.15], [5.316, 16.713, 23.15], [5.316, 12.196, 23.15], [5.316, 25.747, 23.15], [3.154, 22.72, 23.15], [3.154, 18.203, 23.15], [3.154, 13.686, 23.15], [3.154, 27.237, 23.15], [3.154, 23.488, 25.507], [3.154, 18.971, 25.507], [3.154, 14.454, 25.507], [3.154, 28.005, 25.507], [5.316, 24.979, 25.507], [5.316, 20.462, 25.507], [5.316, 15.945, 25.507], [5.316, 29.496, 25.507], [3.154, 21.23, 26.932], [3.154, 16.713, 26.932], [3.154, 12.196, 26.932], [3.154, 25.747, 26.932], [5.316, 22.72, 26.932], [5.316, 18.203, 26.932], [5.316, 13.686, 26.932], [5.316, 27.237, 26.932]]}, "notes_on_the_results": {"warnings": ["Ga(010) is a costly face of α-Ga (1.32 J/m², against 0.75 for (100) by the same method), so it overstates how strongly gallium can hold."]}, "run_times": ["search of a film's placings with PET-MAD (138 atoms): 103 s on 16 vCPUs (AMD EPYC).", "r²SCAN+rVV10 relaxation of a slab, 5 runs (48 to 138 atoms): 50 to 294 s each on 16 vCPUs (AMD EPYC).", "r²SCAN+rVV10 levels of a slab (138 atoms): 113 s on 16 vCPUs (AMD EPYC)."]}